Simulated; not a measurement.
{"formula": "Tl4PbBr6", "space_group": "R-3c", "property": "electric field gradients and quadrupole couplings", "method": {"name": "r²SCAN+rVV10", "program": "dft", "known_error": "In our tests on 74 crystals, 83 quadrupole couplings of various elements lay typically 10% from the measured ones, and within 25% four times in five, though small ones can be far off."}, "notes": ["The gradients are for atoms at rest. Vzz is the tensor's principal value of largest size. A coupling is the size of eQVzz/h, for the isotope's tabulated quadrupole moment Q (Stone, IAEA, INDC(NDS)-0833, 2021). A site's number counts its element's sites in the structure's order.", "Spin–orbit coupling is left out, which can move the gradients at and beside Tl and Pb. In our tests it moved some heavy elements' by next to nothing, and Bi's in Bi₂Se₃ by over half.", "We haven't compared a gradient at Tl1, Tl2 and Pb with measurement, so the known error doesn't cover it.", "The remaining notes are on the crystal's structure and ground state.", "Without spin–orbit coupling, the gap in r²SCAN+rVV10 of a halide of Tl or Pb is typically about 10% too narrow.", "With spin–orbit coupling a gap in r²SCAN+rVV10 is usually too narrow, so it needn't be nearer the real one than the gap without."], "caution": "The crystal's structure or ground state is in some doubt; see the notes after the results.", "values": {"sites": {"Tl1": {"Vzz_1e21_V_per_m2": -6.92, "asymmetry": 0.0}, "Tl2": {"Vzz_1e21_V_per_m2": -2.32, "asymmetry": 0.56}, "Pb": {"Vzz_1e21_V_per_m2": -0.95, "asymmetry": 0.0}, "Br": {"Vzz_1e21_V_per_m2": 8.1, "asymmetry": 0.49, "Vzz_axis": "towards a neighbouring Pb", "isotope": "79Br", "quadrupole_coupling_size_MHz": 60.5, "highest_NQR_line_MHz": 31.4}}}, "structure": {"cell": {"a": 12.847, "c": 15.816}, "sites": [["Tl", "6a", 0, 0, 0.25], ["Tl", "18e", 0.3828, 0, 0.25], ["Pb", "6b", 0, 0, 0], ["Br", "36f", 0.0356, 0.2049, 0.39]], "relaxed_in": "r²SCAN+rVV10", "starting_structure": "a calculated one from the Alexandria database"}, "ground_state": {"method": "r²SCAN+rVV10", "program": "dft", "energy_above_hull_meV_per_atom": 29, "magnetic_order": "none"}, "notes_on_the_results": {"notes": ["By Löwdin's projections, Br's p orbital along the axis of Vzz holds 1.73 electrons, and the two across it 1.82 each on average. These counts move charge from anions to cations, so they compare only between sites with like neighbours, and to about 0.03 electron. In our tests an imbalance of under 0.2 electron followed the gradient poorly.", "The remaining notes are on the crystal's structure and ground state.", "Another structure of this formula, one built by analogy in space group Pbam, lies 16 meV per atom below the crystal."]}, "run_times": {"this_property": ["r²SCAN+rVV10 single point with electric field gradients (22 atoms, 54 k-points): 25 s on 16 vCPUs (Intel Xeon).", "r²SCAN+rVV10 single point (22 atoms, 54 k-points): 18 s on 16 vCPUs (Intel Xeon).", "Together these used 11 vCPU-minutes."]}}